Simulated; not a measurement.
{"formula": "TlGeIBr2", "space_group": "Cm", "property": "spin–orbit splittings at the band edges", "method": {"name": "r²SCAN with spin–orbit coupling", "program": "dft", "known_error": "In our tests on 11 semiconductors with no atom heavier than tellurium, r²SCAN's split-off energies were typically 5% under the measured ones (in Carrier and Wei, arXiv:cond-mat/0403409), while its gaps are usually too narrow, and its spin splittings have had only one test against measurement (Sakano et al., arXiv:1205.3005)."}, "notes": ["The bands, and so the gap, were made self-consistent with spin–orbit coupling, with no atom moved.", "Coordinates of k are in the reciprocal axes of the conventional cell.", "The remaining notes are on the crystal's structure and ground state.", "The ground state's two gaps alone don't show whether spin–orbit coupling has inverted the bands.", "Without spin–orbit coupling, the gap in r²SCAN+rVV10 of a halide of Tl or Pb is typically about 10% too narrow."], "caution": "Some of these results are doubtful; see the notes after them.", "structure": {"cell": {"a": 7.905, "b": 7.651, "c": 5.966, "beta": 86.39}, "sites": [["Tl", "2a", 0, 0, 0], ["Ge", "2a", 0.4921, 0, 0.3863], ["I", "2a", 0.4623, 0, 0.8521], ["Br", "4b", 0.2094, 0.2547, 0.346]], "relaxed_in": "r²SCAN+rVV10", "starting_structure": "a calculated one, made by putting other elements into a structure from the Materials Project or the Crystallography Open Database and relaxing it with the learned potential PET-OMat"}, "values": {"r²SCAN_gap_without_the_coupling_eV": 0.81, "r²SCAN_gap_with_the_coupling_eV": 0.74, "valence_top_at": "near k = (1, 0.01, 0.5)", "conduction_bottom_at": "near k = (0, 0.93, 0.5)", "valence_spin_splitting_meV": 3, "valence_spin_splitting_coefficient_α_eV_Å": 0.28, "conduction_spin_splitting_meV": 53}, "ground_state": {"method": "r²SCAN+rVV10", "program": "dft", "energy_above_hull_meV_per_atom": 50, "magnetic_order": "none"}, "notes_on_the_results": {"notes": ["In so narrow a gap the coupling may have inverted the bands, which this calculation doesn't check.", "Without the coupling, neither edge is a threefold level that lies clear of the other bands, so no split-off energy is given.", "Spins at the valence edge: the band's two branches lie 3.2 meV apart. The edge lies 0.007 Å⁻¹ from the zone-boundary point k = (1, 0, 0.5), where time reversal makes them meet, and under 1 meV higher than the band there. Near that point they part by 2αk, with a linear coefficient α of 0.28 eV Å along [2 0 3], 0.23 along [0 1 0], and next to nothing at right angles to both. The spins circle round the point at right angles to k, in Rashba's pattern. Their component along any one axis makes up at most 61% of their squared length, with each direction of k weighted by its splitting squared. Rashba's pattern makes up 99% of the spins' squared length, with the same weights.", "Spins at the conduction edge: the band's two branches lie 53 meV apart. The edge lies 0.060 Å⁻¹ from the zone-boundary point k = (1, 0, 0.5), where time reversal makes them meet, and 28 meV lower than the band there. The mean of the two branches is lower at the edge too, and without the coupling the edge already lies 0.05 Å⁻¹ from that point. So it has been moved by something besides the splitting, and no linear coefficient describes it. Close to that point the band's branches part by 2αk, with α of 0.82 eV Å roughly along [3 0 −1], 0.71 along [0 1 0], and next to nothing at right angles to both, which doesn't count as the edge's.", "The remaining notes are on the crystal's structure and ground state.", "The crystal's relaxation moved far from the starting structure.", "The crystal's strongest bonds, judged by their lengths, formed layers before its relaxation, and now form a three-dimensional network."]}, "run_times": {"this_property": ["r²SCAN single point, 2 runs (5 atoms): 10 s (48 k-points) and 25 s (240 k-points) on 4 vCPUs (Intel Xeon).", "r²SCAN single point with band energies, 4 runs (5 atoms, 48 k-points): from 12 s (bands at 11 k-points) to 29 s (bands at 106 k-points) on 4 vCPUs (Intel Xeon), summing to 67 s.", "r²SCAN+SOC single point with band energies (5 atoms, 48 k-points, with a search for the band edges over many further k-points): 54 s on 16 vCPUs (Intel Xeon).", "Together these used 21 vCPU-minutes."]}}